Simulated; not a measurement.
{"formula": "CsMn2O4", "space_group": "Pmmn", "property": "Bader charges", "method": {"name": "r²SCAN+U (U = 1.7 eV on Mn), with Bader's analysis of the density", "program": "our DFT code", "known_error": "In our tests on over 100 crystals, our DFT code's and VASP's mean charges of an element differed by 0.01 e in the median, and by about 0.3 e at most, in perchlorates, where our DFT code's match a calculation with all the electrons."}, "notes": ["Sites are numbered by element in the order of the structure's list, and are given only where an element's atoms differ by 0.05 e or more.", "A Bader charge is not an oxidation state: in a salt it's usually smaller, and in an alloy it also counts how the atoms share the space.", "Our own script averages the atoms' charges, and gives any maximum of the density on a bond between two like atoms of a non-metal or metalloid to those atoms.", "The remaining notes are on the crystal's structure and ground state.", "In our tests on oxides, the gap in r²SCAN with a U missed measured ones by 0.5 eV on average, and was about as often too wide as too narrow.", "r²SCAN+U can choose the wrong magnetic order, or give one to a crystal that really has none."], "caution": "The crystal's structure or ground state is in some doubt; see the notes after the results.", "values": {"mean_charges_e": {"Cs": 0.88, "Mn": 1.9, "O": -1.17}, "charges_of_unlike_sites_e": {"Mn1": 1.8, "Mn2": 1.99}, "mean_basin_volumes_Å3": {"Cs": 35.1, "Mn": 7.6, "O": 13.7}}, "structure": {"origin_choice": 2, "cell": {"a": 5.735, "b": 13.937, "c": 5.331}, "sites": [["Cs", "2a", 0.25, 0.25, 0.1372], ["Cs", "2b", 0.25, 0.75, 0.3956], ["Mn", "4c", 0, 0, 0], ["Mn", "4e", 0.25, 0.0021, 0.5014], ["O", "4e", 0.25, 0.0659, 0.8232], ["O", "4e", 0.25, 0.562, 0.1761], ["O", "8g", 0.0018, 0.5771, 0.6261]], "relaxed_in": "r²SCAN+U (U = 1.7 eV on Mn)", "starting_structure": "a guess, made by putting other elements into another crystal's structure, and relaxing or resizing it with learned potentials"}, "ground_state": {"method": "r²SCAN+U", "program": "our DFT code", "energy_above_hull_meV_per_atom": 0, "magnetic_order": "ferromagnetic", "kind_of_order_is_decided_in_this_method": false}, "notes_on_the_results": {"notes": ["The remaining notes are on the crystal's structure and ground state.", "The magnetic order is undecided, since the lowest states are too close to rank with confidence.", "The gap depends on the order: in r²SCAN+U and on the same k-points, another state, with opposed spins and no net moment, has a gap that is 0.11 eV wider."]}, "run_times": {"this_property": ["Our DFT code, r²SCAN+U single point with Bader charges (28 atoms, 128 k-points, spin-polarised): 2.0 min on 16 vCPUs (Intel Xeon)."]}}